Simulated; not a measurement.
{"formula": "C4H9NO3", "space_group": "P2_12_12_1", "property": "relaxed structure and formation energy", "method": {"name": "r²SCAN+rVV10", "program": "dft", "known_error": "On molecular and organic crystals with hydrogen in our tests, none with a Hubbard U, it put 14 formation energies 0.1 eV per atom below their measured enthalpies, and made volumes 5% too small, on average. Its competing phases and elements may have used any of our builds. Put on one zero, their energies agreed within 0.13 meV per atom in nine of ten, but about one magnetic run in fifty ended in another state."}, "notes": ["The hull is built from a list of measured and predicted phases of these elements, in the same method. Most of those were relaxed by a learned potential and then loosely by DFT, which in a few left the potential's cell as it was.", "The formation energy leaves out zero-point energy, which matters with so much hydrogen, and in our tests those of compounds rich in N–H bonds lay 0.06 to 0.19 eV per atom below their measured enthalpies.", "The cohesive energy is relative to free atoms, and not to free molecules.", "An organic compound can lie far above the hull and still keep, since its bonds change only over high barriers.", "The groups are judged by their atoms' distances, and leave out bonds to metals.", "A label such as C1 counts that element's sites, in the structure's order.", "The formation energy is relative to graphite, H₂ molecules, O₂ molecules and N₂ molecules.", "Our list of phases has no other structure of this formula, so none was compared.", "In a crystal of molecules, the gap in r²SCAN+rVV10 was typically 35 to 45% narrower than by G₀W₀ in our tests."], "structure": {"cell": {"a": 6.381, "b": 7.97, "c": 10.561}, "sites": [["C", "4a", 0.0282, 0.1933, 0.2615], ["C", "4a", 0.1, 0.0008, 0.6474], ["C", "4a", 0.1261, 0.2252, 0.1311], ["C", "4a", 0.2053, 0.059, 0.0776], ["H", "4a", -0.0004, 0.269, 0.0693], ["H", "4a", 0.035, 0.4215, 0.8728], ["H", "4a", 0.0548, 0.1902, 0.5126], ["H", "4a", 0.105, 0.7067, 0.8593], ["H", "4a", 0.0787, 0.967, 0.085], ["H", "4a", 0.1238, 0.0007, 0.7498], ["H", "4a", 0.1523, 0.2575, 0.6514], ["H", "4a", 0.2393, 0.0752, 0.9768], ["H", "4a", 0.2403, 0.4468, 0.1663], ["O", "4a", 0.1341, 0.2264, 0.359], ["O", "4a", 0.1544, 0.6327, 0.2379], ["O", "4a", 0.205, 0.6602, 0.6347], ["N", "4a", 0.0456, 0.1754, 0.6107]], "relaxed_in": "r²SCAN+rVV10", "before_relaxation": {"source": "a measured one from the Crystallography Open Database", "space_group": "P2_12_12_1", "cell": {"a": 6.388, "b": 8.213, "c": 10.721}, "sites": [["C", "4a", 0.0297, 0.1879, 0.2682], ["C", "4a", 0.1044, 0.0026, 0.6505], ["C", "4a", 0.1215, 0.218, 0.137], ["C", "4a", 0.1998, 0.0564, 0.0832], ["H", "4a", 0.005, 0.256, 0.0815], ["H", "4a", 0.015, 0.434, 0.8678], ["H", "4a", 0.055, 0.183, 0.5321], ["H", "4a", 0.073, 0.697, 0.8642], ["H", "4a", 0.085, 0.979, 0.0907], ["H", "4a", 0.129, 0.006, 0.7423], ["H", "4a", 0.138, 0.245, 0.6433], ["H", "4a", 0.231, 0.0708, 0.9946], ["H", "4a", 0.242, 0.415, 0.1602], ["O", "4a", 0.1388, 0.2231, 0.3616], ["O", "4a", 0.1507, 0.6269, 0.2282], ["O", "4a", 0.2092, 0.6703, 0.6376], ["N", "4a", 0.05, 0.1722, 0.6118]]}}, "values": {"formation_energy_eV_per_atom": -0.544, "energy_above_hull_meV_per_atom": 111, "cohesive_energy_eV_per_atom": 4.38, "band_gap_eV": 5.2, "gap_is_direct": true, "least_direct_gap_eV": 5.2, "density_g_per_cm3": 1.47, "volume_Å3_per_atom": 7.9, "magnetic_order": "none", "covalent_groups_of_non_metals_per_formula_unit": {"C4H9NO3": 1}, "dimensions_of_bonding": 0, "is_polar": false, "nearest_neighbours_Å": {"H–O": 0.98, "H–N": 1.04, "C–H": 1.09, "C–O": 1.26}, "neighbours": {"C1": "2 O at 1.26 Å (125° apart) and 1 C at 1.53 Å", "C2": "2 H at 1.09 Å (108° apart), 1 N at 1.49 Å and 1 C at 1.52 Å (N–C–C 111°)", "C3": "1 H at 1.09 Å, 1 O at 1.41 Å and 2 C at 1.53 Å", "C4": "2 H at 1.09 Å (107° apart) and 2 C at 1.52 and 1.53 Å (C–C–C 111°)", "H1, H2, H5, H6 and H8": "1 C at 1.09 Å", "H3 and H4": "1 N at 1.04 Å, facing 1 O at 1.72 to 1.75 Å (N–H···O 162 to 166°)", "H7": "1 N at 1.04 Å, facing 1 O at 1.77 Å (N–H···O 170°)", "H9": "1 O at 0.98 Å, facing 1 O at 1.75 Å (O–H···O 174°)", "O1 and O2": "1 C at 1.26 Å", "O3": "1 H at 0.98 Å and 1 C at 1.41 Å", "N": "3 H at 1.04 Å and 1 C at 1.49 Å"}, "lowest_mixture_of_other_formulas": [{"formula": "NH3·H2O", "space_group": "Pbca", "share_of_atoms": 0.412, "formation_energy_eV_per_atom": -0.675}, {"formula": "H2O", "space_group": "R-3", "share_of_atoms": 0.353, "formation_energy_eV_per_atom": -1.067, "structure_is_from": "the Materials Project"}, {"formula": "C", "share_of_atoms": 0.235}], "energy_above_that_mixture_meV_per_atom": 111}, "measured": ["Measured at 100 K: a = 6.388 Å, b = 8.213 Å and c = 10.721 Å (Inorganic Chemistry, 2010; COD 4315546). The relaxed volume is 4.5% smaller. In the measured cell, the relaxed fractional coordinates put every atom but H within 0.12 Å of its measured place, and every H within 0.27 Å. A measured place of H is often rough, above all where it was found with X-rays, which hardly see H and put it too near the atom that it is bonded to.", "Measured: formation enthalpy -776.3 kJ/mol, or -0.4733 eV/atom.", "Measured: formation enthalpy -776.3 kJ/mol.", "Measured: volume 7.80 Å³/atom (12 K, diffraction).", "Measured: volume 8.27 Å³/atom (100 K, diffraction)."], "notes_on_the_results": {"notes": ["DFT reaches this structure both by itself and after a learned potential has taken the relaxation's first steps. No distortion of lower symmetry was looked for, except any that an order of spins or orbitals brings, so the crystal may be unstable against one.", "The strongest bonds, judged by their lengths, form separate C₄H₉O₃N groups, and the shortest contact between those is H–O at 1.72 Å. Between atoms other than H it is O–O at 2.73 Å.", "No moments survive from a start with parallel spins.", "The band gap is direct, at Γ."]}, "run_times": {"relaxation_and_ground_state": ["The learned potential PET-MAD, first guess at the structure, which DFT may not use (68 atoms): 36 s on 4 vCPUs (Intel Xeon).", "r²SCAN+rVV10 single point, 2 runs (68 atoms, 24 k-points, spin-polarised): 15 to 17 s each on 16 vCPUs (Intel Xeon).", "r²SCAN+rVV10 relaxation, 4 runs (68 atoms): from 27 s (12 k-points, 11 steps) to 60 s (24 k-points, 13 steps) on 16 vCPUs (Intel Xeon), summing to 2.4 min.", "r²SCAN+rVV10 single point with band energies, 2 runs (68 atoms, 24 k-points): 13 s (bands at 4 k-points) and 32 s (bands at 42 k-points) on 16 vCPUs (Intel Xeon).", "Together these used 61 vCPU-minutes."]}}